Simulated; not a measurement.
{"formula": "Sr2PdZnN", "space_group": "P2_1/m", "property": "plasma frequency and Fermi velocity", "method": {"name": "r²SCAN", "program": "The DFT code and BoltzTraP2 26.3.1", "known_error": "In our tests on 28 metals, its plasma frequencies missed the measured ones by 13% in the median and were mostly too high, most of all in the magnets Fe and FeSn, at 1.7 and 2.6 times the measured."}, "notes": ["BoltzTraP2 interpolated the bands from 663 irreducible k-points. The sums over the Fermi surface are at 300 K, without spin–orbit coupling. The plasma frequency is Drude's, unscreened. All electrons are taken to have one mean free path λ, which isn't calculated. Correlations that make electrons heavier are left out."], "structure": {"cell": {"a": 6.85, "b": 4.013, "c": 8.657, "beta": 109.02}, "sites": [["Sr", "2e", 0.177, 0.25, 0.3732], ["Sr", "2e", 0.2055, 0.25, 0.9683], ["Pd", "2e", 0.6923, 0.25, 0.3063], ["Zn", "2e", 0.5275, 0.25, 0.7432], ["N", "2e", 0.8217, 0.25, 0.8288]], "relaxed_in": "r²SCAN", "starting_structure": "a calculated one from the Alexandria database"}, "values": {"plasma_frequency_eV": 3.3, "rms_fermi_velocity_1e5_m_per_s": 4.64, "resistivity_times_mean_free_path_1e-16_ohm_m2": 25.4, "lowest_plasma_frequency_eV": 1.63, "highest_plasma_frequency_eV": 4.98, "resistivity_times_mean_free_path_along_best_axis_1e-16_ohm_m2": 14.1, "resistivity_times_mean_free_path_along_worst_axis_1e-16_ohm_m2": 59.1}, "ground_state": {"method": "r²SCAN", "program": "dft", "energy_above_hull_meV_per_atom": 72, "magnetic_order": "none"}, "notes_on_the_results": {"notes": ["The plasma frequency is 4.98 eV along b, 2.25 at 8° from a and 1.63 at 8° from the normal to the ab plane, with a root mean square of 3.30. On their own k-mesh, these sums have 0.43 states per eV and atom at the Fermi level.", "The resistivity times λ is 14.1 × 10⁻¹⁶ Ω m² along b, 33.3 normal to the bc plane and 59.1 along c, with a harmonic mean of 25.4."]}, "run_times": {"this_property": ["r²SCAN single point with band energies, 5 runs (10 atoms, 200 k-points): from 14 s (bands at 95 k-points) to 24 s (bands at 663 k-points) on 16 vCPUs (AMD EPYC), summing to 96 s.", "BoltzTraP2, band interpolation and Boltzmann transport, 3 runs (10 atoms, 3 bands): from 4 s (95 irreducible k-points) to 5 s (663 irreducible k-points) on 4 vCPUs (AMD EPYC), summing to 14 s.", "Together these used 27 vCPU-minutes."]}}